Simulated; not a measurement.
{"formula": "Cs2BeSe2", "space_group": "Cmmm", "property": "relaxed structure and formation energy", "method": {"name": "r²SCAN+rVV10", "program": "dft"}, "notes": ["The hull is built from a list of measured and predicted phases of these elements, in the same method. Most of those were relaxed by a learned potential and then loosely by DFT, which in a few left the potential's cell as it was.", "The formation energy is relative to bcc Cs, hcp Be and trigonal Se.", "The gap in r²SCAN+rVV10 is typically 20 to 30% too narrow, by our tests."], "values": {"formation_energy_eV_per_atom": -1.179, "energy_above_hull_meV_per_atom": 84, "cohesive_energy_eV_per_atom": 3.35, "band_gap_eV": 3.21, "gap_is_direct": true, "least_direct_gap_eV": 3.21, "density_g_per_cm3": 4.06, "volume_Å3_per_atom": 35.38, "magnetic_order": "none", "dimensions_of_bonding": 3, "is_polar": false, "nearest_neighbours_Å": {"Be–Se": 1.97, "Cs–Be": 3.55}, "neighbours": {"Cs": "2 Be at 3.55 Å, 8 Se (4 at 3.71 and 4 at 4.06 Å) and 3 Cs (2 at 4.08 and 1 at 4.11 Å) [CsSe₈ cube]", "Be": "2 Se at 1.97 Å (180° apart) and 4 Cs at 3.55 Å", "Se": "1 Be at 1.97 Å and 8 Cs (4 at 3.71 and 4 at 4.06 Å)"}, "lowest_mixture_of_other_formulas": [{"formula": "Cs2Be3Se4", "space_group": "Ibam", "share_of_atoms": 0.6, "formation_energy_eV_per_atom": -1.144, "structure_is_by_analogy": true}, {"formula": "Cs2Se", "space_group": "Pnma", "share_of_atoms": 0.4, "formation_energy_eV_per_atom": -1.319, "structure_is_from": "the Materials Project"}], "energy_above_that_mixture_meV_per_atom": 35}, "structure": {"cell": {"a": 8.066, "b": 9.49, "c": 4.622}, "sites": [["Cs", "4i", 0, 0.2164, 0], ["Be", "2c", 0.5, 0, 0.5], ["Se", "4h", 0.2552, 0, 0.5]], "relaxed_in": "r²SCAN+rVV10", "before_relaxation": {"source": "a calculated one, made by putting other elements into a structure from the Materials Project or the Crystallography Open Database and relaxing it with the learned potential PET-OMat", "space_group": "Pbam", "cell": {"a": 8.075, "b": 10.359, "c": 4.772}, "sites": [["Cs", "4g", 0.0895, 0.3177, 0], ["Be", "2b", 0, 0, 0.5], ["Se", "4h", 0.2349, 0.064, 0.5]]}}, "notes_on_the_results": {"notes": ["DFT reaches this structure both by itself and after a learned potential has taken the relaxation's first steps. No distortion of lower symmetry was looked for, except any that an order of spins or orbitals brings, so the crystal may be unstable against one.", "The crystal's relaxation began in space group Pbam with 10 atoms in the primitive cell, and ended within 0.03 Å of the higher symmetry of space group Cmmm.", "The crystal lies 84 meV per atom above another structure of this formula, one built by analogy with a form of Cs₂BeO₂, in space group P2_1/c. That structure has a formation energy of −1.264 eV per atom and 35.6 Å³ per atom, and is listed with 20 atoms in its primitive cell. On its own mesh of k-points, that structure's gap is 2.9 eV in r²SCAN+rVV10.", "No moments survive from a start with parallel spins.", "The band gap is direct, at Γ."], "on_the_method": {"known_error": "On compounds with a large volume per atom in our tests, it missed measured formation enthalpies by 0.06 eV per atom and volumes by 1.7% on average. Its competing phases and elements may have used any of our builds. Put on one zero, their energies agreed within 0.13 meV per atom in nine of ten, but about one magnetic run in fifty ended in another state."}}, "run_times": {"relaxation_and_ground_state": ["The learned potential PET-MAD, first guess at the structure, which DFT may not use (10 atoms): 15 s on 4 vCPUs (AMD EPYC).", "r²SCAN+rVV10 single point, 3 runs (spin-polarised): from 4 s (5 atoms, 54 k-points) to 14 s (10 atoms, 45 k-points) on 4 vCPUs (Intel Xeon 6975P-C), summing to 31 s.", "r²SCAN+rVV10 relaxation, 6 runs: from 8 s (5 atoms, 54 k-points, 4 steps) to 31 s (10 atoms, 45 k-points, 7 steps) on 4 vCPUs, summing to 1.8 min.", "r²SCAN+rVV10 single point with band energies, 2 runs (5 atoms, 54 k-points): 5 s (bands at 4 k-points) and 9 s (bands at 85 k-points) on 4 vCPUs (Intel Xeon 6975P-C).", "Together these used 11 vCPU-minutes."]}}